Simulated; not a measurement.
{"material": "amorphous Si₅₉H₃₆O₅ at 1.807 g/cm³", "family": "covalent amorphous films", "design": {"base": "Si", "second": "O", "second_percent": 5, "third": "H", "third_percent": 36, "fourth": null, "fourth_percent": 0, "packing": 84}, "nominal_atomic_percent": {"H": 36.0, "O": 5.0, "Si": 59.0}, "method": "One cell of this glass, which learned potentials quenched from the melt and DFT then relaxed. One cell's values scatter about the glass's. Springs hindered gas molecules from forming while it was hot, and O from bonding to C or H. The density is an input. So fast a quench leaves far more dangling bonds than a real film has, and the composition may really crystallise or unmix. VASP then calculated the cells in r²SCAN+rVV10 at one k-point, without spin. A cell counts as relaxed if no force is over 0.15 eV/Å. A learned potential proposes how the ions follow a strain or a field, and directions in which it slides are pinned. That can leave one cell's modulus a fifth too high. The moduli are Voigt's averages, an upper bound. Neighbours are counted within 0.4 Å of the sum of their covalent radii but not across four-membered rings, and their means are over the atoms other than hydrogen. The mean bond length averages each kind of bond's median, and leaves out bonds to hydrogen. The formation energy is from the elements' crystals and molecules, whose runs had their own cutoff and k-meshes, with no correction. The electrons' responses are plain r²SCAN's. The spectrum is of independent electrons on a finer mesh, with the empty bands raised by HSE06's shift. The index is at 633 nm, from ε∞ in a finite field, with that spectrum's dispersion. A defect's absorption can pull a cell's index below √ε∞.", "check_against_measurements": {"summary": "Against measurements on deposited films, at their measured densities, this method's mean error, and its root-mean-square error in a change, were: Young's modulus 15% high and 31% (9 cases, and 4 with no value); index 31% high and 76% (10 cases, and 7 with no value); dielectric constant κ 4% low and 23% (13 cases, and 1 with no value). Over amorphous materials of all sorts, they were 1% high and 2% for 50 bond lengths, and 1% high and 13% for 53 coordination numbers. The index did no better than predicting no change. No formation energy or thermal conductivity was compared.", "properties": {"Young's modulus": {"bar": "missed, with an error in a change of 31%, against a bar of 22% and 143% for predicting no change", "least_change_taken_as_resolved": "37%"}, "dielectric constant κ": {"bar": "missed, with an error in a change of 23%, against a bar of 15% and 40% for predicting no change", "least_change_taken_as_resolved": "27%"}, "mean bond length": {"bar": "missed, with an error in a change of 2.7% among films, against a bar of 2% and 22% for predicting no change", "least_change_taken_as_resolved": "4%"}, "mean coordination number": {"bar": "missed, with an error in a change of 13% (15% among films), against a bar of 10% and 69% for predicting no change", "least_change_taken_as_resolved": "17%"}}, "failed": {"refractive index": "an error in a change of 76%, against a bar of 3.5% and 18% for predicting no change"}}, "caution": "Some of these results are doubtful; see the notes after them.", "atoms_in_the_cell": {"H": 48, "O": 7, "Si": 79}, "density_g_per_cm3": 1.807, "youngs_modulus_gpa": 51.781, "mean_coordination": 3.826, "mean_bond_length_angstrom": 2.281, "formation_energy_ev_per_atom": -0.078, "pressure_gpa": 0.081, "static_dielectric_constant": 8.164, "refractive_index": 2.885, "bulk_modulus_gpa": 34.038, "shear_modulus_gpa": 20.771, "electronic_dielectric_constant": 6.946, "hse06_gap_between_levels_at_gamma_ev": 1.305, "failures": [], "structure_from_the_learned_potential": {"cubic_cell_side_angstrom": 12.979, "positions_angstrom": {"H": [[5.433, 1.539, 11.921], [6.86, 3.429, 11.83], [4.218, 9.786, 5.88], [0.327, 6.792, 6.083], [0.414, 8.463, 9.882], [5.186, 10.736, 9.582], [1.086, 11.068, 8.549], [12.041, 8.131, 3.378], [5.538, 8.458, 2.909], [6.745, 9.104, 0.579], [9.887, 0.985, 3.047], [5.517, 11.663, 12.163], [8.168, 11.117, 1.558], [6.576, 8.76, 8.941], [3.49, 8.518, 4.072], [8.067, 12.28, 11.133], [7.486, 2.743, 9.465], [10.035, 10.802, 5.855], [12.645, 2.295, 2.165], [4.109, 2.363, 9.244], [4.658, 10.321, 0.98], [0.779, 10.957, 11.402], [12.369, 0.712, 0.255], [12.027, 12.412, 3.761], [4.328, 12.912, 10.065], [12.93, 9.157, 6.5], [11.425, 1.508, 4.253], [0.699, 11.98, 0.924], [12.053, 10.549, 9.763], [4.241, 8.528, 11.41], [10.299, 8.458, 5.919], [3.297, 10.986, 11.057], [9.7, 8.49, 3.737], [6.529, 9.245, 4.861], [8.494, 9.268, 10.294], [5.449, 11.391, 4.224], [11.41, 8.242, 10.964], [7.765, 8.961, 6.868], [10.084, 9.987, 12.445], [3.669, 8.857, 9.531], [8.831, 9.247, 1.806], [11.203, 11.543, 0.893], [2.438, 1.425, 10.222], [8.752, 8.014, 12.924], [2.199, 10.347, 2.126], [0.605, 9.382, 0.593], [10.68, 6.829, 1.679], [8.813, 3.676, 11.74]], "O": [[5.94, 12.726, 7.244], [8.371, 0.791, 7.29], [10.594, 12.388, 7.719], [7.661, 12.06, 5.302], [8.268, 11.21, 7.663], [0.675, 10.9, 4.921], [10.47, 9.644, 8.043]], "Si": [[4.863, 0.936, 6.67], [7.25, 8.243, 5.688], [0.047, 5.597, 12.375], [9.677, 5.736, 1.427], [1.208, 1.17, 5.33], [10.736, 11.324, 12.48], [1.016, 5.688, 3.483], [1.453, 5.492, 10.451], [9.192, 12.975, 11.833], [12.454, 11.433, 10.876], [8.075, 1.088, 0.64], [1.57, 9.064, 1.681], [10.773, 2.833, 6.862], [2.481, 0.532, 7.176], [5.115, 3.472, 1.416], [6.589, 12.346, 4.061], [5.85, 1.473, 4.537], [12.195, 2.458, 5.093], [2.26, 1.937, 0.103], [12.554, 0.709, 10.221], [10.563, 5.369, 9.661], [9.191, 2.138, 2.409], [7.668, 3.005, 4.054], [1.484, 1.591, 9.085], [6.653, 3.75, 8.746], [3.106, 8.083, 8.392], [9.029, 6.475, 12.294], [3.634, 5.349, 11.303], [7.177, 12.205, 1.776], [0.075, 1.644, 12.288], [2.447, 11.366, 8.013], [1.011, 7.355, 9.085], [12.471, 6.718, 7.322], [3.542, 0.246, 1.241], [3.944, 11.5, 9.826], [1.207, 3.898, 8.726], [10.461, 5.719, 5.171], [0.493, 12.288, 4.104], [5.535, 5.334, 9.966], [10.259, 1.356, 10.204], [3.176, 7.476, 1.177], [10.55, 8.1, 7.337], [3.05, 4.454, 7.265], [2.445, 2.528, 3.921], [2.738, 4.673, 4.856], [10.128, 3.541, 11.057], [11.983, 4.496, 3.832], [11.208, 6.823, 11.36], [9.874, 10.969, 7.305], [1.475, 12.566, 2.049], [4.528, 7.318, 12.229], [1.111, 1.929, 2.135], [4.318, 7.648, 3.194], [0.972, 9.376, 5.43], [11.836, 3.602, 12.706], [3.199, 4.081, 0.231], [9.049, 3.982, 5.745], [4.704, 2.828, 7.955], [7.815, 6.438, 2.548], [8.975, 7.352, 4.365], [10.812, 3.781, 1.859], [6.344, 2.386, 12.746], [9.893, 0.906, 7.948], [0.545, 8.018, 3.546], [2.958, 9.573, 6.64], [6.364, 4.674, 2.972], [5.193, 11.665, 0.632], [4.43, 6.245, 8.043], [12.011, 4.513, 8.019], [4.815, 5.694, 4.366], [4.333, 1.793, 2.835], [8.998, 6.685, 8.449], [7.507, 12.438, 6.886], [5.965, 6.393, 6.292], [6.768, 6.768, 11.38], [7.832, 8.336, 1.224], [7.66, 8.161, 9.758], [1.709, 5.635, 1.188], [7.699, 5.127, 7.229]]}}, "structure_relaxed_by_dft": {"cubic_cell_side_angstrom": 12.979, "positions_angstrom": {"H": [[5.392, 1.521, 11.939], [6.817, 3.431, 11.809], [4.289, 9.803, 5.938], [0.389, 6.738, 6.114], [0.423, 8.478, 9.93], [5.215, 10.743, 9.573], [1.112, 11.036, 8.576], [12.057, 8.212, 3.393], [5.569, 8.414, 2.927], [6.778, 9.075, 0.44], [9.887, 0.952, 3.009], [5.507, 11.716, 12.162], [8.18, 11.133, 1.528], [6.607, 8.761, 8.915], [3.503, 8.516, 4.092], [8.088, 12.284, 11.126], [7.469, 2.681, 9.46], [10.058, 10.81, 5.843], [12.633, 2.381, 2.112], [4.074, 2.377, 9.237], [4.677, 10.315, 0.962], [0.808, 11.01, 11.427], [12.333, 0.741, 0.225], [11.994, 12.379, 3.848], [4.38, 12.949, 10.029], [0.039, 9.091, 6.568], [11.432, 1.54, 4.201], [0.668, 11.972, 0.955], [12.075, 10.535, 9.785], [4.308, 8.578, 11.473], [10.342, 8.468, 5.907], [3.318, 11.04, 11.049], [9.633, 8.511, 3.74], [6.492, 9.257, 4.918], [8.532, 9.239, 10.306], [5.452, 11.348, 4.164], [11.351, 8.254, 10.954], [7.75, 8.917, 6.916], [10.095, 10.02, 12.457], [3.723, 8.857, 9.563], [8.849, 9.189, 1.711], [11.217, 11.582, 0.917], [2.442, 1.36, 10.241], [8.831, 8.065, 12.806], [2.279, 10.33, 2.131], [0.655, 9.354, 0.606], [10.663, 6.842, 1.649], [8.808, 3.677, 11.786]], "O": [[5.935, 12.731, 7.223], [8.375, 0.789, 7.259], [10.591, 12.389, 7.733], [7.649, 12.049, 5.281], [8.266, 11.209, 7.642], [0.681, 10.909, 5.016], [10.462, 9.633, 8.031]], "Si": [[4.852, 0.928, 6.649], [7.228, 8.235, 5.712], [0.036, 5.614, 12.371], [9.66, 5.74, 1.43], [1.195, 1.191, 5.319], [10.758, 11.356, 12.499], [0.981, 5.709, 3.493], [1.458, 5.512, 10.451], [9.202, 0.013, 11.836], [12.472, 11.449, 10.884], [8.059, 1.101, 0.632], [1.622, 9.06, 1.703], [10.775, 2.838, 6.861], [2.466, 0.527, 7.16], [5.1, 3.486, 1.416], [6.575, 12.331, 4.045], [5.817, 1.463, 4.516], [12.183, 2.486, 5.069], [2.253, 1.93, 0.09], [12.557, 0.715, 10.187], [10.556, 5.351, 9.657], [9.193, 2.13, 2.407], [7.669, 2.984, 4.071], [1.508, 1.581, 9.094], [6.646, 3.697, 8.743], [3.124, 8.083, 8.443], [8.978, 6.499, 12.315], [3.633, 5.346, 11.312], [7.177, 12.207, 1.769], [0.069, 1.661, 12.259], [2.458, 11.355, 8.015], [1.007, 7.388, 9.097], [12.504, 6.709, 7.336], [3.5, 0.232, 1.268], [3.98, 11.532, 9.81], [1.206, 3.887, 8.762], [10.419, 5.766, 5.199], [0.472, 12.264, 4.152], [5.529, 5.271, 9.974], [10.254, 1.362, 10.19], [3.202, 7.434, 1.202], [10.572, 8.088, 7.319], [3.02, 4.455, 7.267], [2.405, 2.564, 3.899], [2.71, 4.69, 4.849], [10.103, 3.537, 11.056], [11.92, 4.538, 3.832], [11.178, 6.83, 11.351], [9.877, 10.968, 7.294], [1.414, 12.581, 2.088], [4.542, 7.318, 12.235], [1.075, 1.943, 2.116], [4.333, 7.631, 3.228], [1.013, 9.376, 5.472], [11.824, 3.615, 12.678], [3.172, 4.08, 0.238], [9.041, 3.985, 5.747], [4.673, 2.818, 7.934], [7.788, 6.443, 2.536], [8.917, 7.349, 4.347], [10.808, 3.78, 1.846], [6.314, 2.386, 12.736], [9.891, 0.913, 7.933], [0.558, 8.051, 3.571], [3.013, 9.55, 6.659], [6.361, 4.664, 2.974], [5.185, 11.681, 0.635], [4.425, 6.225, 8.073], [12.024, 4.518, 8.031], [4.812, 5.668, 4.385], [4.295, 1.808, 2.821], [9.008, 6.664, 8.416], [7.505, 12.433, 6.865], [5.951, 6.374, 6.31], [6.756, 6.739, 11.348], [7.835, 8.286, 1.12], [7.68, 8.152, 9.743], [1.689, 5.628, 1.212], [7.682, 5.098, 7.235]]}}, "notes_on_the_results": {"known_limit": "A later test found that the cells of amorphous Si₅₉H₃₆O₅ at 1.807 g/cm³ (a packing of 84) have partly unmixed. On average, Si is 80% of the atoms in a cell's richer half and 40% in the other, where a random mix would give about 66% and 52%. The means over the cells may therefore depend on their size, and needn't be a uniform film's. "}, "run_times": ["melt and quenches on learned NEPs in LAMMPS, and an anneal on PET-MAD-S 1.6, 6 runs (132 to 134 atoms): 3,430 to 7,039 s each on 4 vCPUs (AMD EPYC, Intel Xeon).", "r²SCAN+rVV10 relaxation in VASP, 6 runs (132 to 134 atoms): 810 to 1,391 s each on 16 vCPUs (AMD EPYC, Intel Xeon).", "r²SCAN response to a field in VASP, 4 runs (132 to 134 atoms): 1,088 to 2,388 s each on 16 vCPUs (AMD EPYC, Intel Xeon).", "r²SCAN+rVV10 force constants in VASP, 4 runs (132 to 134 atoms): 1,002 to 1,865 s each on 16 vCPUs (AMD EPYC, Intel Xeon).", "r²SCAN+rVV10 elastic constants in VASP, 6 runs (132 to 134 atoms): 1,760 to 3,104 s each on 16 vCPUs (AMD EPYC, Intel Xeon).", "HSE06 levels in VASP, 4 runs (132 to 134 atoms): 326 to 645 s each on 16 vCPUs (AMD EPYC, Intel Xeon).", "r²SCAN optical spectrum in VASP, 4 runs (132 to 134 atoms): 923 to 1,863 s each on 16 vCPUs (AMD EPYC).", "r²SCAN response to a field in VASP (again, by damped steps, as the Born charges had missed their sum rule) (132 atoms): 5,858 s on 16 vCPUs (AMD EPYC)."]}